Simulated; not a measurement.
{"formula": "LaAu2AlSn", "space_group": "P4/nmm", "property": "Bader charges", "method": {"name": "r²SCAN, with Bader's analysis of the density", "program": "our DFT code", "known_error": "In our tests on over 100 crystals, our DFT code's and VASP's mean charges of an element differed by 0.01 e in the median, and by about 0.3 e at most, in perchlorates, where our DFT code's match a calculation with all the electrons."}, "notes": ["Sites are numbered by element in the order of the structure's list, and are given only where an element's atoms differ by 0.05 e or more.", "A Bader charge is not an oxidation state: in a salt it's usually smaller, and in an alloy it also counts how the atoms share the space.", "Our own script averages the atoms' charges, and gives any maximum of the density on a bond between two like atoms of a non-metal or metalloid to those atoms.", "Electrons between the atoms, as in an electride, count as an atom's unless the density has a maximum there.", "The values leave out spin–orbit coupling."], "values": {"mean_charges_e": {"La": 1.58, "Au": -1.71, "Al": 1.65, "Sn": 0.2}, "charges_of_unlike_sites_e": {"Au1": -0.85, "Au2": -2.58}, "mean_basin_volumes_Å3": {"La": 23.5, "Au": 29.0, "Al": 9.2, "Sn": 21.9}}, "structure": {"origin_choice": 2, "cell": {"a": 4.532, "c": 10.958}, "sites": [["La", "2c", 0.25, 0.25, 0.2531], ["Au", "2a", 0.75, 0.25, 0], ["Au", "2c", 0.25, 0.25, 0.6126], ["Al", "2b", 0.75, 0.25, 0.5], ["Sn", "2c", 0.25, 0.25, 0.857]], "relaxed_in": "r²SCAN", "starting_structure": "a calculated one from the Open Quantum Materials Database"}, "ground_state": {"method": "r²SCAN", "program": "our DFT code", "energy_above_hull_meV_per_atom": 0, "magnetic_order": "none"}, "run_times": {"this_property": ["Our DFT code, r²SCAN single point with Bader charges (10 atoms, 384 k-points): 27 s on 4 vCPUs (AMD EPYC)."]}}